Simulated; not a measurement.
{"formula": "BiRhSe", "space_group": "P2_13", "property": "point defect", "of": {"defect": "Se vacancy"}, "method": {"name": "DD-RSH-CAM supercell at one k-point, with the atoms held where r²SCAN left them after a search in PBEsol, and corrected for its size", "program": "VASP 6.6.1, with our DFT code for the band gap and the permittivities, our DFT code for the step to the valence-band top, and pydefect 0.10.1 for the correction", "known_error": "Seven anion vacancies' levels were 0.2 eV from measured ones on average. Any check of this hybrid's levels against measurement, here or in the notes, used r²SCAN's step from the supercell's highest filled level to the valence-band top. None was repeated with the hybrid's own step, which is used here. That step is calculated in our DFT code, and is taken to be the same in VASP."}, "notes": ["Charges from +2 to −2 were calculated, in a supercell of 48 atoms whose images lie 11.0 Å apart. There, at one k-point, VASP relaxed 14 defect structures with PBEsol, and then, with r²SCAN, the best at each charge that the defect held. A relaxation stops, often at its first step in the second functional, once it is predicted to gain under 4 meV more in the first or 8 meV in the second, and that gain is counted. One that runs out of steps may have up to 50 meV left. The size correction (after Kumagai and Oba) uses a static permittivity of 35.", "The remaining notes are on the crystal's structure and ground state.", "The ground state's two gaps alone don't show whether spin–orbit coupling has inverted the bands.", "Without spin–orbit coupling, the gap in r²SCAN of a compound of Pb, Bi or Po can be far wider than the real one, as it is in PbTe and Bi₂Te₃.", "With spin–orbit coupling a gap in r²SCAN is usually too narrow, unless the bands are inverted, so it needn't be nearer the real one than the gap without."], "caution": "Some of these results are doubtful; see the notes after them.", "structure": {"cell": {"a": 6.34}, "sites": [["Bi", "4a", 0.3709, 0.3709, 0.3709], ["Rh", "4a", 0.0127, 0.0127, 0.0127], ["Se", "4a", 0.6219, 0.6219, 0.6219]], "relaxed_in": "r²SCAN", "starting_structure": "a calculated one from the Materials Project"}, "values": {"host_band_gap_eV": 0.52, "stable_charges": [2, 1, 0], "transition_levels": [{"charges": "+2/+1", "above_valence_band_eV": 0.01, "below_conduction_band_eV": 0.52}, {"charges": "+1/0", "above_valence_band_eV": 0.05, "below_conduction_band_eV": 0.48}]}, "ground_state": {"method": "r²SCAN", "program": "our DFT code", "energy_above_hull_meV_per_atom": 0, "magnetic_order": "none"}, "notes_on_the_results": {"notes": ["VASP then ran DD-RSH-CAM on three of the defect's structures and on the perfect cell, with the atoms held. Those are the states that were stable in r²SCAN or might become so, and the hybrid hasn't tested any other charge. The valence-band top is the perfect cell's highest level, moved by DD-RSH-CAM's own step from its k-point to the true top, and the gap of 0.5 eV is DD-RSH-CAM's by our DFT code. These values leave out spin–orbit coupling, which narrows the ground state's gap by 0.11 eV. The step from the perfect cell's highest filled level to the valence-band top is 0.31 eV, by two DD-RSH-CAM runs in our DFT code on r²SCAN's structures: the perfect supercell at its one k-point, and the crystal's own cell on a k-mesh. Having only one k-point shifts that level, usually downwards through the exact exchange, and counting the step from it cancels that error. DD-RSH-CAM's share of exact exchange falls from 100% at short range to 4% at long range, which is the inverse of the crystal's electronic permittivity, and is half way between at 0.4 Å. Where a band edge is made of d levels whose shell isn't full, DD-RSH-CAM's gap can be far too wide: by 1 to 3 eV in the monoxides from MnO to NiO (Liu et al., 2020, J. Phys.: Condens. Matter 32, 015502). In our tests it is 0.7 eV too wide in TiO₂, whose shell is empty, and in LiCoO₂, whose cobalt has no moment, it is 6.5 eV where HSE06 gives 4.2.", "As the Fermi level rises through the gap, the defect's charge goes from +2 to +1, then 0. (+2/+1) lies 0.01 eV above the valence-band top and 0.52 eV below the conduction-band bottom. (+1/0) lies 0.05 eV above the valence-band top and 0.48 eV below the conduction-band bottom. No negative state was found to be stable in the gap.", "Counting from the valence-band top, the study from r²SCAN's energies, in HSE06's gap of 0.7 eV, has (+2/0) at 0.23 eV. That puts (+2/0) 0.47 eV below HSE06's conduction-band bottom.", "At a charge of 0, its 3 nearest Rh (at first 2.56 Å away) move about 0.1 Å outwards, and its nearest Bi (at first 2.76 Å away) moves about 0.55 Å inwards. At a charge of +1, with one unpaired electron and 32% of the atoms' spin on one Bi and two Rh, its 3 nearest Rh (at first 2.56 Å away) move about 0.1 Å outwards, and its nearest Bi (at first 2.76 Å away) moves by under 0.05 Å on average. At a charge of +2, its 3 nearest Rh (at first 2.56 Å away) move about 0.1 Å outwards, and its nearest Bi (at first 2.76 Å away) moves about 0.1 Å outwards.", "So near the valence-band top, and at so high a charge, (+2/+1) may not lie in the gap at all, given the error of the correction for the cell's size.", "The charge +1 is stable by only 0.02 eV, which is within this method's error, so it may not be stable at all. The level (+2/+1) lies so near the valence-band top that the charge +2 may not be stable. The level (+1/0) lies so near the valence-band top that the charge +1 may not be stable."]}, "run_times": {"this_property": ["Our DFT code, r²SCAN DFPT permittivity and Born charges with their ground state (12 atoms, 250 k-points, 360-point k-mesh for the field's response in a reduced basis): 8.3 min on 16 vCPUs (AMD EPYC).", "Our DFT code, RPA@r²SCAN dielectric matrix at one q-point with its ground state (12 atoms, 4 k-points, 1,063 empty bands, 150 eV screening cutoff): 13 s on 16 vCPUs (AMD EPYC).", "Our DFT code, DD-RSH-CAM single point, 2 runs (12 atoms, 54 k-points): 69 to 87 s each on 16 vCPUs (AMD EPYC).", "Our DFT code, DD-RSH-CAM's screened stand-in single point with band energies (12 atoms, 54 k-points, bands at 4 k-points): 2.6 min on 16 vCPUs (Intel Xeon).", "Our DFT code, HSE06 single point with band energies (12 atoms, 54 k-points, bands at 4 k-points): 3.2 min on 16 vCPUs (Intel Xeon).", "Our DFT code, HSE06 single point (12 atoms, 54 k-points): 29 s on 16 vCPUs (Intel Xeon).", "Our DFT code, r²SCAN single point with band energies (12 atoms, 5×5×5 k-mesh, bands at 4 k-points): 16 s on 4 vCPUs (Intel Xeon).", "Our DFT code, r²SCAN DFPT Γ-point phonons, permittivity and Born charges with their ground state (12 atoms, 250 k-points, 360-point k-mesh for the field's response in a reduced basis): 33 min on 16 vCPUs (Intel Xeon).", "pydefect, finite-size charge corrections, 15 runs: 2 to 3 s each on 4 vCPUs (AMD EPYC), summing to 33 s.", "Its runs, timed or not, include those on the perfect crystal, and the semilocal search for the defect's structures."]}}